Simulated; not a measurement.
{"formula": "C12H12HgN6O8", "space_group": "P-1", "property": "electric field gradients and quadrupole couplings", "method": {"name": "r²SCAN+rVV10", "program": "dft", "known_error": "These runs use's own PAW data, which differ from the ground state's."}, "notes": ["The gradients are for atoms at rest. Vzz is the tensor's principal value of largest size. A coupling is the size of eQVzz/h, for the isotope's tabulated quadrupole moment Q (Stone, IAEA, INDC(NDS)-0833, 2021). A site's number counts its element's sites in the structure's order.", "Spin–orbit coupling is left out, which can move the gradients at and beside Hg. In our tests it moved some heavy elements' by next to nothing, and Bi's in Bi₂Se₃ by over half.", "We haven't compared a gradient at Hg with measurement, so the known error doesn't cover it.", "Our tests had no ²H, and no ¹⁴N in a molecule. Where water or a CH₃, NH₃ or NH₄ group turns, a measured coupling is an average, and can be far smaller.", "The remaining notes are on the crystal's structure and ground state.", "In a crystal of molecules, the gap in r²SCAN+rVV10 was typically 35 to 45% narrower than by G₀W₀ in our tests."], "caution": "Some of these results are doubtful; see the notes after them.", "structure": {"cell": {"a": 6.455, "b": 9.558, "c": 13.491, "alpha": 74.13, "beta": 86.84, "gamma": 73.84}, "sites": [["Hg", "2i", 0.2285, 0.2464, 0.2256], ["C", "2i", 0.0174, 0.3011, 0.9042], ["C", "2i", 0.0885, 0.8394, 0.9025], ["C", "2i", 0.1183, 0.302, 0.9921], ["C", "2i", 0.1435, 0.7724, 0.085], ["C", "2i", 0.1963, 0.8443, 0.9871], ["C", "2i", 0.2039, 0.0701, 0.5644], ["C", "2i", 0.1972, 0.1933, 0.601], ["C", "2i", 0.2296, 0.0848, 0.4596], ["C", "2i", 0.2273, 0.3242, 0.5333], ["C", "2i", 0.2553, 0.3304, 0.4298], ["C", "2i", 0.2968, 0.4641, 0.3506], ["C", "2i", 0.2896, 0.3812, 0.9891], ["O", "2i", 0.181, 0.5255, 0.6893], ["O", "2i", 0.1873, 0.7413, 0.7105], ["O", "2i", 0.2522, 0.9434, 0.2725], ["O", "2i", 0.2644, 0.6952, 0.562], ["O", "2i", 0.3256, 0.4597, 0.2595], ["O", "2i", 0.3742, 0.3752, 0.072], ["O", "2i", 0.4757, 0.2135, 0.776], ["O", "2i", 0.475, 0.9793, 0.8006], ["N", "2i", 0.0643, 0.2329, 0.0866], ["N", "2i", 0.212, 0.6541, 0.6537], ["N", "2i", 0.252, 0.2127, 0.3943], ["N", "2i", 0.3059, 0.5832, 0.3809], ["N", "2i", 0.3454, 0.4559, 0.8992], ["N", "2i", 0.4341, 0.9162, 0.2318], ["H", "2i", 0.0607, 0.3578, 0.8283], ["H", "2i", 0.1258, 0.8929, 0.8247], ["H", "2i", 0.2278, 0.7715, 0.1524], ["H", "2i", 0.1717, 0.1877, 0.6819], ["H", "2i", 0.1888, 0.9637, 0.6147], ["H", "2i", 0.2309, -0.0064, 0.4263], ["H", "2i", 0.2281, 0.4186, 0.5631], ["H", "2i", 0.2866, 0.5916, 0.4545], ["H", "2i", 0.2799, 0.4636, 0.8303], ["H", "2i", 0.3528, 0.6667, 0.328], ["H", "2i", 0.32, 0.9036, 0.974], ["H", "2i", 0.4577, 0.513, 0.8988]], "relaxed_in": "r²SCAN+rVV10", "starting_structure": "a measured one from the Crystallography Open Database"}, "values": {"sites": {"Hg": {"Vzz_1e21_V_per_m2": -39.0, "asymmetry": 0.68, "Vzz_axis": "towards a neighbouring N", "isotope": "201Hg", "quadrupole_coupling_size_MHz": 365, "highest_NQR_line_MHz": 196}, "C1": {"Vzz_1e21_V_per_m2": 3.6, "asymmetry": 0.18}, "C2": {"Vzz_1e21_V_per_m2": 3.55, "asymmetry": 0.87}, "C3": {"Vzz_1e21_V_per_m2": 2.27, "asymmetry": 0.89}, "C4": {"Vzz_1e21_V_per_m2": 4.47, "asymmetry": 0.09}, "C5": {"Vzz_1e21_V_per_m2": 3.6, "asymmetry": 0.09}, "C6": {"Vzz_1e21_V_per_m2": 3.86, "asymmetry": 0.19}, "C7": {"Vzz_1e21_V_per_m2": 4.46, "asymmetry": 0.05}, "C8": {"Vzz_1e21_V_per_m2": 3.49, "asymmetry": 0.92}, "C9": {"Vzz_1e21_V_per_m2": 3.57, "asymmetry": 0.21}, "C10": {"Vzz_1e21_V_per_m2": 2.4, "asymmetry": 0.89}, "C11": {"Vzz_1e21_V_per_m2": 3.79, "asymmetry": 0.16}, "C12": {"Vzz_1e21_V_per_m2": 3.69, "asymmetry": 0.16}, "O1": {"Vzz_1e21_V_per_m2": 21.0, "asymmetry": 0.83, "isotope": "17O", "quadrupole_coupling_size_MHz": 13.0, "highest_NQR_line_MHz": 3.54}, "O2": {"Vzz_1e21_V_per_m2": 20.9, "asymmetry": 0.91, "isotope": "17O", "quadrupole_coupling_size_MHz": 12.9, "highest_NQR_line_MHz": 3.46}, "O3": {"Vzz_1e21_V_per_m2": 21.0, "asymmetry": 0.8, "isotope": "17O", "quadrupole_coupling_size_MHz": 13.0, "highest_NQR_line_MHz": 3.56}, "O4": {"Vzz_1e21_V_per_m2": 20.7, "asymmetry": 0.91, "isotope": "17O", "quadrupole_coupling_size_MHz": 12.8, "highest_NQR_line_MHz": 3.44}, "O5": {"Vzz_1e21_V_per_m2": -11.5, "asymmetry": 0.54, "isotope": "17O", "quadrupole_coupling_size_MHz": 7.14, "highest_NQR_line_MHz": 2.04}, "O6": {"Vzz_1e21_V_per_m2": -10.6, "asymmetry": 0.82, "isotope": "17O", "quadrupole_coupling_size_MHz": 6.57, "highest_NQR_line_MHz": 1.79}, "O7": {"Vzz_1e21_V_per_m2": 20.7, "asymmetry": 0.92, "isotope": "17O", "quadrupole_coupling_size_MHz": 12.8, "highest_NQR_line_MHz": 3.43}, "O8": {"Vzz_1e21_V_per_m2": 20.9, "asymmetry": 0.71, "isotope": "17O", "quadrupole_coupling_size_MHz": 13.0, "highest_NQR_line_MHz": 3.59}, "N1": {"Vzz_1e21_V_per_m2": -5.11, "asymmetry": 0.14, "isotope": "14N", "quadrupole_coupling_size_MHz": 2.52, "highest_NQR_line_MHz": 1.98}, "N2": {"Vzz_1e21_V_per_m2": -0.101, "asymmetry": 0.77, "isotope": "14N", "quadrupole_coupling_size_MHz": 0.05, "highest_NQR_line_MHz": 0.047}, "N3": {"Vzz_1e21_V_per_m2": -4.56, "asymmetry": 0.09, "isotope": "14N", "quadrupole_coupling_size_MHz": 2.25, "highest_NQR_line_MHz": 1.74}, "N4": {"Vzz_1e21_V_per_m2": -5.8, "asymmetry": 0.36, "isotope": "14N", "quadrupole_coupling_size_MHz": 2.86, "highest_NQR_line_MHz": 2.4}, "N5": {"Vzz_1e21_V_per_m2": -4.71, "asymmetry": 0.53, "isotope": "14N", "quadrupole_coupling_size_MHz": 2.33, "highest_NQR_line_MHz": 2.06}, "N6": {"Vzz_1e21_V_per_m2": -0.23, "asymmetry": 0.55, "isotope": "14N", "quadrupole_coupling_size_MHz": 0.112, "highest_NQR_line_MHz": 0.1}, "H1": {"Vzz_1e21_V_per_m2": 2.69, "asymmetry": 0.1, "isotope": "2H", "quadrupole_coupling_size_MHz": 0.186, "highest_NQR_line_MHz": 0.144}, "H2": {"Vzz_1e21_V_per_m2": 2.7, "asymmetry": 0.08, "isotope": "2H", "quadrupole_coupling_size_MHz": 0.186, "highest_NQR_line_MHz": 0.143}, "H3": {"Vzz_1e21_V_per_m2": 2.68, "asymmetry": 0.06, "isotope": "2H", "quadrupole_coupling_size_MHz": 0.185, "highest_NQR_line_MHz": 0.142}, "H4": {"Vzz_1e21_V_per_m2": 2.71, "asymmetry": 0.03, "isotope": "2H", "quadrupole_coupling_size_MHz": 0.187, "highest_NQR_line_MHz": 0.142}, "H5": {"Vzz_1e21_V_per_m2": 2.54, "asymmetry": 0.05, "isotope": "2H", "quadrupole_coupling_size_MHz": 0.176, "highest_NQR_line_MHz": 0.134}, "H6": {"Vzz_1e21_V_per_m2": 2.6, "asymmetry": 0.06, "isotope": "2H", "quadrupole_coupling_size_MHz": 0.18, "highest_NQR_line_MHz": 0.138}, "H7": {"Vzz_1e21_V_per_m2": 2.58, "asymmetry": 0.07, "isotope": "2H", "quadrupole_coupling_size_MHz": 0.178, "highest_NQR_line_MHz": 0.137}, "H8": {"Vzz_1e21_V_per_m2": 3.12, "asymmetry": 0.18, "isotope": "2H", "quadrupole_coupling_size_MHz": 0.215, "highest_NQR_line_MHz": 0.171}, "H9": {"Vzz_1e21_V_per_m2": 3.05, "asymmetry": 0.18, "isotope": "2H", "quadrupole_coupling_size_MHz": 0.211, "highest_NQR_line_MHz": 0.168}, "H10": {"Vzz_1e21_V_per_m2": 3.12, "asymmetry": 0.17, "isotope": "2H", "quadrupole_coupling_size_MHz": 0.215, "highest_NQR_line_MHz": 0.171}, "H11": {"Vzz_1e21_V_per_m2": 2.74, "asymmetry": 0.04, "isotope": "2H", "quadrupole_coupling_size_MHz": 0.189, "highest_NQR_line_MHz": 0.144}, "H12": {"Vzz_1e21_V_per_m2": 2.93, "asymmetry": 0.16, "isotope": "2H", "quadrupole_coupling_size_MHz": 0.203, "highest_NQR_line_MHz": 0.16}}}, "ground_state": {"method": "r²SCAN+rVV10", "program": "dft", "energy_above_hull_meV_per_atom": 385, "magnetic_order": "none"}, "notes_on_the_results": {"notes": ["Where the asymmetry is near 1, Vzz's sign and axis say little."]}, "run_times": {"this_property": ["r²SCAN+rVV10 single point with electric field gradients (78 atoms, 64 k-points): 3.2 min on 4 vCPUs (Intel Xeon)."]}}